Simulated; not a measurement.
{"material": "amorphous SiO₂/largely crystalline HfO₂ with an oxide layer of 50% Ca and 50% Sc", "family": "dipole layers between amorphous silica and largely crystalline hafnia", "design": {"dopant": "Sc", "codopant": "Ca", "share": 50}, "added_cations_1e14_per_cm2": {"Ca": 3.63, "Sc": 3.63}, "method": "Learned potentials made this structure. NEP89 quenched the two films, and PET-MAD relaxed them, and then, with every mass set to 25 u, melted the middle of the stack at 5000 K, held it at 3200 K for 4.5 ps, cooled it to 1400 K in 9 ps and then to 100 K, and relaxed it. r²SCAN at 500 eV (PAW, Γ point, dipole correction) then relaxed it for up to 12 steps, towards 0.12 eV/Å. Atoms tagged 0 stayed where the potentials put them, and those tagged 2 moved as one body. The undoped stacks' and crystalline oxides' values were calculated beforehand in the DFT code, with the same PAW files. A threshold shift is the vacuum step of a blank, which is the same stack with a layer of HfO₂, less this stack's.", "check_against_measurements": "This method missed its check: for six elements, differences between mean shifts were 0.32 V off, where 0.25 was allowed and predicting no change gives 0.44. That supports a large change's direction, and not its size. The other quantities are unchecked. No measured shift was compared for Ca. Measured with Sc alone, in other stacks: −0.05 V for a whole film of its oxide, with fixed charge taken out (Adachi et al., ECS Transactions 11(4), 157, 2007).", "limits": "There is no silicon channel, gate metal or fixed charge, and the layer was put at the interface by hand. The potentials have no explicit long-range electrostatics. PET-MAD's energies favour large dipoles more than r²SCAN's do, so it probably exaggerates differences between layers. The slab's free faces can set its gap. The melt's height is fixed by an assumed volume for each oxide, which the added thickness mostly repeats.", "note": "This is one small glass. Its step scatters from glass to glass by 0.6 to 1.2 V, depending on the layer, so only the mean of many is a prediction. A state's shares are as the DFT code divides it among the atoms, and another division would give other shares.", "zero_of_the_shifts": "The blank only adds HfO₂ to HfO₂, which should shift nothing, yet its vacuum step lies 0.26 ± 0.05 V from that of the stack with no layer, for an unknown cause. So the zero of these shifts is unsure by about that much, and those from the blank were mostly more negative than the measured ones.", "threshold_shift_of_all_cells_V": {"mean": -0.496, "standard_error": 0.076, "cells": 128, "mean_from_the_stack_with_no_layer": -0.231}, "r2SCAN": {"vacuum_step_hafnia_less_silica_eV": -0.676, "slab_gap_eV": 3.746, "highest_filled_state_shares": {"Si": 0.04, "O": 0.94, "Hf": 0.0, "Sc": 0.0, "Ca": 0.02}, "lowest_empty_state_shares": {"Si": 0.01, "O": 0.24, "Hf": 0.06, "Sc": 0.67, "Ca": 0.02}, "threshold_shift_V": -1.725, "largest_force_left_eV_per_angstrom": 0.118, "dopants": {"Ca": {"effective_coordination_number": 4.84, "oxygen_bond_angstrom": 2.332, "share_of_its_oxygens_on_Si": 0.79, "share_of_its_oxygens_on_Hf": 0.32}, "Sc": {"effective_coordination_number": 4.87, "oxygen_bond_angstrom": 2.084, "share_of_its_oxygens_on_Si": 0.65, "share_of_its_oxygens_on_Hf": 0.47}}, "Si_O_Si_bridges": 38, "oxygens_on_one_Si": 20, "O_O_bonds": 0}, "structure_from_the_learned_potentials": {"cell_angstrom": [10.5, 10.5, 28.0], "elements": "Si O O O O O Si Si Si O O Si O O O O Si O Si O O Si Si O O O Si O O Si O O Si Si O Si O Si O O Si Si Si O O O O O Si O O O O O O O O O Si O O O Si O Si O Si O O O Si O Hf Hf Hf O O O O O O O O O O O O Hf Hf Hf O O Hf Hf Hf O Hf Hf O Hf Hf O O O O O Hf O O O Hf Hf O Hf O O O Hf O Hf O O O O O O O O Hf O O O O O O Hf Hf Hf O Hf O O O O Sc Ca O O O Sc Sc O O Sc O O Ca Ca O O O Ca", "tags": "111000101110100101011000000101000111100011001001010100101011011010010101222211222112211111121122212121211122111121112212211112222212212122211122111111111111111111", "positions_angstrom": [[7.758, 5.106, 10.755], [8.97, 5.41, 9.652], [9.677, 8.392, 10.424], [1.648, 9.165, 5.38], [3.771, 7.743, 5.002], [7.476, 1.032, 5.643], [1.431, 3.451, 15.435], [8.667, 5.42, 8.057], [3.967, 4.784, 14.54], [9.335, 10.064, 12.332], [3.727, 4.924, 11.06], [5.131, 8.196, 5.79], [6.815, 9.189, 10.005], [7.151, 5.95, 7.937], [3.136, 3.356, 6.946], [4.173, 3.522, 13.419], [9.757, 3.975, 6.034], [6.828, 4.004, 10.017], [4.71, 3.02, 6.918], [4.956, 2.557, 11.153], [1.856, 4.401, 9.083], [0.182, 9.459, 5.996], [2.316, 7.725, 5.699], [6.136, 0.165, 7.666], [9.752, 8.157, 5.659], [8.655, 4.036, 7.223], [6.038, 0.501, 6.106], [2.492, 10.029, 15.892], [9.465, 2.635, 5.229], [2.134, 4.601, 10.69], [4.958, 1.707, 5.98], [1.26, 6.576, 5.28], [10.224, 6.617, 5.844], [2.072, 9.142, 12.999], [8.159, 2.06, 17.126], [5.939, 2.666, 9.849], [6.781, 9.374, 13.083], [5.891, 5.716, 6.948], [1.317, 1.88, 8.247], [0.708, 3.971, 6.751], [6.029, 10.462, 9.293], [3.837, 3.463, 11.83], [0.189, 0.71, 8.406], [9.818, 6.382, 7.416], [2.377, 2.162, 15.181], [0.458, 9.828, 7.572], [9.933, 0.17, 5.281], [6.816, 1.326, 9.837], [9.016, 1.282, 5.997], [2.345, 4.751, 14.903], [6.062, 6.858, 5.774], [0.008, 0.375, 9.968], [9.345, 1.273, 7.618], [4.539, 5.926, 7.839], [3.274, 7.46, 9.607], [2.402, 7.455, 7.309], [6.897, 6.473, 11.164], [9.585, 5.311, 5.106], [10.352, 9.71, 11.105], [1.094, 5.675, 11.22], [4.741, 8.423, 7.36], [6.957, 7.047, 14.954], [2.793, 0.659, 14.78], [5.104, 2.772, 8.462], [8.575, 7.29, 14.716], [5.697, 9.625, 5.283], [1.774, 3.389, 7.816], [8.289, 4.616, 12.186], [5.662, 4.224, 6.348], [2.24, 3.144, 11.506], [3.788, 7.325, 8.116], [4.532, 10.345, 9.794], [4.501, 4.562, 22.558], [8.002, 9.814, 22.576], [6.251, 1.898, 21.461], [8.001, 0.782, 21.183], [3.327, 4.652, 18.695], [6.668, 10.349, 15.577], [6.253, 8.52, 22.945], [4.502, 3.309, 20.973], [8.005, 8.564, 20.99], [9.513, 6.109, 15.322], [7.874, 7.032, 17.396], [6.249, 5.709, 22.99], [6.248, 0.463, 22.997], [7.072, 4.4, 14.721], [6.393, 2.012, 19.291], [4.478, 6.334, 18.751], [6.559, 0.588, 17.528], [6.434, 5.522, 16.43], [6.227, 7.046, 19.46], [4.501, 0.782, 21.176], [9.672, 6.046, 17.495], [1.306, 4.006, 18.924], [4.501, 9.816, 22.573], [1.001, 0.783, 21.176], [1.001, 4.563, 22.563], [8.053, 3.412, 18.773], [4.504, 8.562, 20.989], [8.268, 10.466, 14.155], [8.0, 4.562, 22.561], [6.026, 9.474, 18.401], [2.751, 0.466, 22.994], [0.966, 3.344, 17.016], [8.471, 10.124, 18.132], [1.103, 5.921, 18.271], [2.753, 7.152, 21.47], [9.748, 3.27, 22.936], [9.701, 2.071, 19.285], [4.931, 6.764, 16.95], [4.531, 2.957, 18.712], [1.066, 8.06, 18.795], [9.754, 8.522, 22.946], [7.631, 8.375, 18.855], [9.692, 4.596, 19.018], [0.8, 9.938, 18.029], [8.002, 6.037, 21.178], [9.75, 1.9, 21.465], [4.771, 4.284, 15.851], [9.753, 7.153, 21.471], [2.753, 5.711, 22.991], [10.006, 0.485, 15.672], [9.668, 7.467, 19.278], [0.375, 7.729, 16.881], [2.693, 2.297, 19.298], [2.752, 3.27, 22.928], [0.997, 3.31, 20.979], [9.752, 0.465, 22.997], [2.751, 1.899, 21.459], [8.001, 3.31, 20.976], [0.055, 3.562, 14.586], [9.751, 5.71, 22.991], [1.003, 6.035, 21.177], [2.898, 7.451, 19.339], [1.002, 8.561, 20.989], [0.644, 9.235, 15.677], [1.001, 9.817, 22.572], [6.252, 7.153, 21.469], [6.25, 3.268, 22.93], [9.927, 0.835, 17.719], [6.014, 4.525, 18.353], [8.257, 4.533, 16.998], [4.503, 6.035, 21.172], [2.751, 8.523, 22.943], [5.279, 9.28, 14.365], [5.642, 2.32, 14.871], [4.992, 1.791, 17.127], [1.179, 8.219, 13.993], [4.749, 5.986, 13.814], [6.78, 5.774, 13.256], [8.672, 3.283, 15.311], [1.84, 0.19, 13.527], [8.615, 7.094, 13.094], [7.894, 8.378, 11.434], [4.351, 0.563, 14.357], [9.077, 8.77, 15.091], [10.394, 5.467, 13.148], [4.621, 8.548, 10.952], [3.653, 8.781, 13.01], [7.869, 1.862, 14.201], [1.368, 9.175, 11.503], [0.94, 7.216, 9.529]]}, "structure_after_r2SCAN": {"cell_angstrom": [10.5, 10.5, 28.0], "elements": "Si O O O O O Si Si Si O O Si O O O O Si O Si O O Si Si O O O Si O O Si O O Si Si O Si O Si O O Si Si Si O O O O O Si O O O O O O O O O Si O O O Si O Si O Si O O O Si O Hf Hf Hf O O O O O O O O O O O O Hf Hf Hf O O Hf Hf Hf O Hf Hf O Hf Hf O O O O O Hf O O O Hf Hf O Hf O O O Hf O Hf O O O O O O O O Hf O O O O O O Hf Hf Hf O Hf O O O O Sc Ca O O O Sc Sc O O Sc O O Ca Ca O O O Ca", "tags": "111000101110100101011000000101000111100011001001010100101011011010010101222211222112211111121122212121211122111121112212211112222212212122211122111111111111111111", "positions_angstrom": [[7.751, 5.119, 10.729], [8.973, 5.402, 9.644], [9.756, 8.443, 10.383], [1.648, 9.165, 5.38], [3.771, 7.743, 5.002], [7.476, 1.032, 5.643], [1.532, 3.553, 15.3], [8.667, 5.42, 8.057], [4.06, 4.907, 14.492], [9.437, 10.106, 12.298], [3.804, 4.957, 10.978], [5.131, 8.196, 5.79], [6.928, 9.179, 9.92], [7.151, 5.95, 7.937], [3.136, 3.356, 6.946], [4.285, 3.65, 13.366], [9.757, 3.975, 6.034], [6.815, 4.008, 10.021], [4.71, 3.02, 6.918], [4.944, 2.546, 11.13], [1.876, 4.406, 9.068], [0.182, 9.459, 5.996], [2.316, 7.725, 5.699], [6.136, 0.165, 7.666], [9.752, 8.157, 5.659], [8.655, 4.036, 7.223], [6.038, 0.501, 6.106], [2.61, 10.137, 15.673], [9.465, 2.635, 5.229], [2.199, 4.667, 10.65], [4.958, 1.707, 5.98], [1.26, 6.576, 5.28], [10.224, 6.617, 5.844], [2.212, 9.269, 12.851], [8.312, 2.168, 16.985], [5.941, 2.659, 9.843], [6.891, 9.419, 12.999], [5.891, 5.716, 6.948], [1.317, 1.88, 8.247], [0.708, 3.971, 6.751], [6.072, 10.439, 9.292], [3.883, 3.521, 11.803], [0.189, 0.71, 8.406], [9.818, 6.382, 7.416], [2.483, 2.27, 15.037], [0.458, 9.828, 7.572], [9.933, 0.17, 5.281], [6.823, 1.323, 9.838], [9.016, 1.282, 5.997], [2.436, 4.868, 14.811], [6.062, 6.858, 5.774], [0.006, 0.438, 9.967], [9.345, 1.273, 7.618], [4.539, 5.926, 7.839], [3.305, 7.462, 9.609], [2.402, 7.455, 7.309], [6.915, 6.508, 11.126], [9.585, 5.311, 5.106], [10.436, 9.75, 11.071], [1.179, 5.769, 11.154], [4.741, 8.423, 7.36], [7.095, 7.128, 14.847], [2.921, 0.787, 14.587], [5.104, 2.772, 8.462], [8.706, 7.367, 14.595], [5.697, 9.625, 5.283], [1.774, 3.389, 7.816], [8.311, 4.654, 12.154], [5.662, 4.224, 6.348], [2.271, 3.251, 11.534], [3.788, 7.325, 8.116], [4.605, 10.248, 9.842], [4.675, 4.688, 22.407], [8.175, 9.941, 22.426], [6.425, 2.024, 21.311], [8.175, 0.909, 21.033], [3.486, 4.782, 18.575], [6.782, 10.443, 15.475], [6.426, 8.646, 22.795], [4.676, 3.435, 20.822], [8.179, 8.69, 20.84], [9.644, 6.182, 15.178], [8.052, 7.138, 17.256], [6.423, 5.836, 22.84], [6.422, 0.59, 22.847], [7.148, 4.48, 14.659], [6.561, 2.128, 19.146], [4.64, 6.47, 18.639], [6.713, 0.7, 17.43], [6.582, 5.634, 16.353], [6.411, 7.155, 19.312], [4.675, 0.908, 21.025], [9.843, 6.146, 17.358], [1.472, 4.125, 18.792], [4.674, 9.942, 22.422], [1.174, 0.909, 21.026], [1.175, 4.69, 22.413], [8.225, 3.527, 18.642], [4.677, 8.688, 20.839], [8.378, 10.566, 14.086], [8.173, 4.688, 22.411], [6.196, 9.592, 18.31], [2.925, 0.592, 22.843], [1.069, 3.458, 16.877], [8.635, 10.24, 17.993], [1.272, 6.039, 18.153], [2.926, 7.278, 21.32], [9.921, 3.396, 22.786], [9.866, 2.173, 19.138], [5.094, 6.896, 16.838], [4.688, 3.087, 18.565], [1.233, 8.162, 18.635], [9.928, 8.648, 22.796], [7.809, 8.487, 18.713], [9.862, 4.709, 18.896], [0.928, 10.027, 17.815], [8.176, 6.164, 21.027], [9.924, 2.027, 21.315], [4.858, 4.406, 15.8], [9.926, 7.279, 21.321], [2.927, 5.837, 22.84], [10.102, 0.586, 15.505], [9.84, 7.585, 19.128], [0.556, 7.792, 16.718], [2.857, 2.419, 19.138], [2.926, 3.397, 22.778], [1.17, 3.436, 20.829], [9.926, 0.592, 22.847], [2.925, 2.025, 21.309], [8.174, 3.436, 20.826], [0.162, 3.638, 14.444], [9.925, 5.837, 22.841], [1.176, 6.161, 21.026], [3.065, 7.59, 19.19], [1.175, 8.687, 20.839], [0.758, 9.331, 15.554], [1.175, 9.943, 22.422], [6.426, 7.279, 21.319], [6.424, 3.394, 22.78], [10.075, 0.958, 17.557], [6.185, 4.643, 18.238], [8.424, 4.634, 16.876], [4.676, 6.161, 21.022], [2.925, 8.649, 22.793], [5.379, 9.408, 14.26], [5.763, 2.438, 14.789], [5.146, 1.897, 17.0], [1.289, 8.386, 13.847], [4.838, 6.108, 13.757], [6.834, 5.853, 13.207], [8.784, 3.373, 15.196], [2.033, 0.351, 13.281], [8.733, 7.158, 12.975], [7.993, 8.438, 11.401], [4.49, 0.707, 14.207], [9.198, 8.842, 14.985], [10.433, 5.486, 13.008], [4.794, 8.389, 10.927], [3.781, 8.864, 12.907], [7.97, 1.958, 14.08], [1.472, 9.235, 11.372], [1.005, 7.31, 9.5]]}, "run_times": ["melt and quench of 2 cells with the learned potential PET-MAD, 64 runs (162 atoms): 2,606 to 8,072 s each on 4 vCPUs (AMD EPYC, Intel Xeon).", "r²SCAN relaxation, 128 runs (162 atoms): 84 to 991 s each on 16 vCPUs (AMD EPYC, Intel Xeon).", "HSE06 single point, 4 runs (162 atoms): 425 to 813 s each on 16 vCPUs (AMD EPYC, Intel Xeon)."]}